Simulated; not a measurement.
{"formula": "C20H12N2O2", "space_group": "P-1", "property": "band gap", "method": {"name": "HSE06, without phonons or spin–orbit coupling, but for the values that name the coupling", "program": "dft", "known_error": ""}, "notes": ["Coordinates of k are in the reciprocal axes of the conventional cell."], "structure": {"cell": {"a": 3.734, "b": 6.387, "c": 14.621, "alpha": 101.7, "beta": 97.39, "gamma": 100.35}, "sites": [["C", "2i", 0.0203, 0.1747, 0.0773], ["C", "2i", 0.0382, 0.3565, 0.1579], ["C", "2i", 0.1355, 0.5363, 0.6839], ["C", "2i", 0.1241, 0.6999, 0.7631], ["C", "2i", 0.1367, 0.0428, 0.9192], ["C", "2i", 0.1525, 0.214, 0.9964], ["C", "2i", 0.2822, 0.5879, 0.6078], ["C", "2i", 0.2715, 0.9205, 0.7642], ["C", "2i", 0.4191, 0.8083, 0.6085], ["C", "2i", 0.4159, 0.9727, 0.6853], ["H", "2i", -0.0278, 0.6319, 0.3145], ["H", "2i", 0.2897, 0.4602, 0.5472], ["H", "2i", 0.2631, 0.381, 0.9939], ["H", "2i", 0.4082, 0.2375, 0.8423], ["H", "2i", 0.4734, 0.8569, 0.3123], ["H", "2i", 0.4655, 0.1503, 0.4516], ["O", "2i", 0.1823, 0.5483, 0.1582], ["N", "2i", 0.2716, 0.0826, 0.8404]], "relaxed_in": "r²SCAN+rVV10", "starting_structure": "a measured one from the Crystallography Open Database"}, "values": {"band_gap_eV": 1.99, "gap_type": "indirect", "valence_top_at": "zone-boundary point k = (0.5, −0.5, 0)", "conduction_bottom_at": "zone-boundary point k = (0, 0.5, −0.5)", "least_direct_gap_eV": 2.02, "least_direct_gap_at": "zone-boundary point k = (0, 0.5, 0)", "band_gap_with_spin_orbit_eV": 1.99}, "ground_state": {"method": "r²SCAN+rVV10", "program": "dft", "energy_above_hull_meV_per_atom": 168, "band_gap_eV": 1.46, "magnetic_order": "none"}, "notes_on_the_results": {"notes": ["Spin–orbit coupling doesn't change the gap in r²SCAN on this structure, and so is taken not to change HSE06's."]}, "run_times": {"this_property": ["HSE06 single point with band energies (36 atoms, 56 k-points, bands at 5 k-points): 23 s on 32 vCPUs (AMD EPYC).", "r²SCAN single point, 2 runs (36 atoms): 4 s (32 k-points) and 12 s (140 k-points) on 16 vCPUs (AMD EPYC).", "r²SCAN single point with band energies, 2 runs (36 atoms, 32 k-points): 11 s (bands at 73 k-points) and 15 s (bands at 150 k-points) on 16 vCPUs (AMD EPYC).", "r²SCAN+SOC single point with band energies (36 atoms, 32 k-points, with a search for the band edges over many further k-points): 14 s on 16 vCPUs (AMD EPYC).", "Together these used 27 vCPU-minutes.", "Of these, the runs added for a study of the band edges with spin–orbit coupling (methods run: r²SCAN, r²SCAN+SOC) used 15 vCPU-minutes.", "A calculation may also rest on runs that weren't added for it."]}}